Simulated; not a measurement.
{"formula": "Ba2NdMoO6", "space_group": "P-1", "property": "band gap", "method": {"name": "HSE06, without phonons or spin–orbit coupling", "program": "our DFT code", "known_error": "In our one test on a magnet of a 4d or 5d metal HSE06's gap was about 2 eV wider than the measured one, and in 44 magnetic insulators of 3d metals it missed by 0.7 eV on average."}, "notes": ["Whether the gap is direct is judged in the zone of the magnetic cell, which is twice as large as the crystal's primitive cell and folds its bands.", "Real 4f levels can lie within the gap, and absorb light below it.", "An atomic sphere holds only a third to three quarters of a 4d or 5d ion's spin.", "The remaining notes are on the crystal's structure and ground state.", "The crystal's structure is within 0.1 Å of space group C2/m.", "Nd is calculated as trivalent, with its 4f electrons held in the core, so their moment and levels are left out. Its PAW file is pslibrary's, regenerated with an added f projector that was set by agreement with VASP.", "The gap in r²SCAN+U may be too narrow, but a U on Mo or W can also open a gap in a crystal that is really a metal.", "r²SCAN+U can choose the wrong magnetic order, or give one to a crystal that really has none.", "A U can give moments to a compound with one d electron that really has none, as it does the metal SrVO₃, and VO₂, whose ions really pair."], "caution": "Some of these results are doubtful; see the notes after them.", "structure": {"cell": {"a": 6.042, "b": 6.007, "c": 6.081, "alpha": 59.7, "beta": 59.82, "gamma": 88.65}, "sites": [["Ba", "2i", 0.2591, 0.7552, 0.4929], ["Nd", "1a", 0, 0, 0], ["Mo", "1e", 0.5, 0.5, 0], ["O", "2i", 0.2177, 0.6636, 0.055], ["O", "2i", 0.3013, 0.2394, 0.4643], ["O", "2i", 0.3039, 0.2341, -0.0021]], "relaxed_in": "r²SCAN+U (U = 2.7 eV on Mo)", "starting_structure": "a measured one from the Crystallography Open Database"}, "values": {"band_gap_eV": 1.26, "gap_type": "indirect", "least_direct_gap_eV": 1.31, "sizes_of_the_largest_moments_within_atomic_spheres_μB": {"Mo": 0.5}}, "ground_state": {"method": "r²SCAN+U", "program": "our DFT code", "energy_above_hull_meV_per_atom": 4, "band_gap_eV": 0.94, "magnetic_order_without_4f_moments": "antiferromagnetic"}, "notes_on_the_results": {"notes": ["HSE06 can hold up moments and open a false gap in a compound of a 4d or 5d metal that is really a metal, as many ruthenates and molybdates are."]}, "run_times": {"this_property": ["Our DFT code, HSE06 single point with band energies, 2 runs (20 atoms, 24 k-points, bands at 6 k-points, spin-polarised): 5.6 to 8.6 min each on 16 vCPUs (AMD EPYC).", "Our DFT code, PBEsol+U single point, 2 runs (20 atoms, 8 k-points, spin-polarised): 12 to 13 s each on 4 vCPUs (AMD EPYC).", "Our DFT code, PBEsol+U search for the lowest filling of the orbitals (20 atoms, 8 k-points, spin-polarised, light settings): 62 s on 4 vCPUs (AMD EPYC).", "Together these used 3.9 vCPU-hours."]}}